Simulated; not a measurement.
{"title": "Co-reactant's ligand exchange, on α-cristobalite SiO₂(101) with 4.9 single silanols per nm²: first MoCl₅ binds at O–H and loses Cl as HCl; and in this step H₂S replaces the grafted group's Cl with SH, releasing HCl", "sort": "co-reactant's ligand exchange", "process": "Steps of this sort occur in a co-reactant's half-cycle of atomic layer deposition. These molecules and this surface are one of many combinations that were calculated for comparison, and need not be a working process.", "equation": "O–MoCl₄* + H₂S → O–MoCl₃(SH)* + HCl", "notation": "A star marks what is bound to the surface. The atoms before a grafted atom count the surface's hydrogens that its ligands have taken, and it may be bonded to more.", "surface": "α-cristobalite SiO₂(101) with 4.9 single silanols per nm², carrying the product of O–H* + MoCl₅ → O–MoCl₄* + HCl. Its Mo atom is bonded to one O of the face's own", "molecules": ["MoCl₅, molybdenum pentachloride", "H₂S, hydrogen sulfide", "HCl, hydrogen chloride"], "series": [{"series": "on α-cristobalite SiO₂(101) with 4.9 single silanols per nm²: first MCl₅ binds at O–H and loses Cl as HCl; and in this step H₂S replaces the grafted group's Cl with SH, releasing HCl", "what_changes": "the central atom M", "here": "Mo"}, {"series": "on α-cristobalite SiO₂(101) with 4.9 single silanols per nm²: first a precursor of Mo binds at O–H and loses Cl as HCl; and in this step H₂S replaces the grafted group's Cl with SH, releasing HCl", "what_changes": "the rest of the precursor", "here": "MoCl₅"}, {"series": "on α-cristobalite SiO₂(101) with 4.9 single silanols per nm²: first MoCl₅ binds at O–H and loses Cl as HCl; and in this step HY replaces the grafted group's Cl with Y, releasing HCl", "what_changes": "the molecule HY", "here": "H₂S"}], "method": {"slab": "The slab was cut from the bulk crystal, with two sheets of tetrahedra. Its lowest layers are held at the bulk's places, and their cut bonds are capped with H. Its top was annealed with the learned potential PET-MAD-S 1.6, and r²SCAN+rVV10 then chose among several forms. The cell has r²SCAN+rVV10's own lattice constants. For this record DFT relaxed all but the 40 held atoms of the slab's 116 (MoSi₃₂H₁₅O₆₄Cl₄), in a periodic cell of 12.86 by 12.86 Å at 99° (1.63 nm²) that is 25 Å high.", "dft": "Plane-wave PAW DFT in our DFT code, with a cutoff of 540 eV (around which the plane waves fade out), the Γ point alone, Gaussian smearing of 0.01 eV and a dipole correction. Each gas is one molecule in a box, at the same cutoff. Structures were converged on r²SCAN+rVV10's own forces, to 0.03 eV/Å unless a doubt says otherwise, by our optimiser, in which a learned potential only chooses the next point. Each energy is then a single point with a search for lower electronic states, magnetic ones included. The values in HSE06-D3(BJ), rev-vdW-DF2 and RPBE are such single points on r²SCAN+rVV10's structures, and not those methods' own minima or saddles. RPBE has no dispersion term, so can put a state that dispersion binds, as it does a large adsorbed molecule, far too high.", "search": "Paths were searched with the potential PET-MAD (PET-MAD-S 1.6, learned from r²SCAN without spin), with D3(BJ) added. From 12 choices of reacting atoms it relaxed 218 poses with the bonds half made, tried to climb from 32 of them to saddles, and drove the bonds from 20 other starts, and found 39 paths, repeats included. The choices were of these sorts: at the grafted Mo, with the molecule's hydrogen going straight to the Cl; at the grafted Mo, with the molecule's proton passed on by an OH bonded to one Si. A second learned potential made 162 further searches for saddles and relaxed 200 poses of the adsorbed gas. The path that is given began as the second potential's proposal. 8 of the lowest paths were then tried in DFT. The record gives one that runs downhill from the gas if there is one, and otherwise the lowest, preferring those without side reactions. Each saddle has a negative curvature in DFT, and was followed down on both sides. A lower path, or another reaction altogether, may exist. Any barrier between the gas and the path's start wasn't searched for in DFT.", "clusters": "A value “on a cluster” is the slab's in HSE06-D3(BJ), plus the named method's less HSE06-D3(BJ)'s on H7Cl4MoO2SSi, which is cut from each structure around the reacting atoms, with H on its 4 cut bonds. A gas is its own cluster. Those runs are our DFT code's, all-electron and scalar-relativistic, with the functionals in x2c-TZVPPall with added diffuse functions, and with no counterpoise correction. CCSD(T) is on restricted Hartree–Fock orbitals, with a frozen core and frozen natural orbitals, in x2c-TZVPPall, and MP2 adds the step to x2c-QZVPPall with diffuse functions, without extrapolating. Whatever the cluster leaves out, such as most of a molecule's binding by dispersion, stays the hybrid's. As a test of the cut, the change from r²SCAN+rVV10 to HSE06-D3(BJ) in the barrier differs by 0.01 eV between cluster and slab, or 1% of that value.", "zero_point_terms": "They are harmonic, from the vibrations of 12 atoms at and around the reacting bonds, with all the others held. Each is for r²SCAN+rVV10's own states, and needn't suit a method whose value is between others.", "warnings": "The optimiser's points go through the program's interface for dynamics, which can warn of a trajectory's energy whenever the search jumps to an unrelated structure. A real change of electronic state at a given structure shows against its single point, and is then listed as a doubt."}, "known_errors": ["This sort of step missed our check against measurements. Against 4 measured apparent activation energies, of silanes with silica's OH and of water with Al–CH₃, with zero-point terms added, r²SCAN+rVV10 was off by 0.27 eV on average (31% of their mean size), and too low in 2. On the same structures the error was 0.26 eV (30%) in HSE06-D3(BJ), 0.28 eV (33%) in rev-vdW-DF2, 0.48 eV (56%) in RPBE. Of 5 differences over 0.3 eV between those cases, r²SCAN+rVV10 had the right sign in 3, and was off by 0.45 eV (55%) on average. One reference was measured in supercritical CO₂, and one is our slope through two measured rates. No barrier of a metal precursor, or on a nitride, was checked. As a rough test of energies, one molecule's ligand exchanges in r²SCAN+rVV10 released this share of a whole cycle's measured heat, which includes the film's condensation: 72% for Al₂O₃.", "In 97 random steps of this kind, searched with one potential, a second search with twice the tries found a path more than 0.1 eV lower, or one with no barrier, in 16, where barriers averaged 0.9 eV. Three slower ones hadn't ended, and neither search can find a mechanism that wasn't among its routes.", "On our structures, mostly of non-metals, VASP's single points repeated 133 of r²SCAN+rVV10's barriers to 0.008 eV on average (1% of their mean size), and 159 reaction energies to 0.012 eV (1%). A finer k-mesh moved such values by under 0.01 eV on average (under 1%), and by 0.17 eV at most.", "Energies are electronic ones, extrapolated to no smearing, with no zero-point, thermal or entropy terms and no spin–orbit coupling. They hold for this slab and coverage, and the slab's size wasn't varied for this case."], "reacting_bonds": {"site_and_mechanism": "at the grafted Mo, with the molecule's proton passed on by an OH bonded to one Si", "bonds_to_form": ["Mo112–S117", "H118–O106", "H109–Cl113"], "bonds_to_break": ["S117–H118", "O106–H109"], "bonds_free_to_break_or_stay": ["Mo112–Cl113"]}, "outcome": "Two saddles were found on the path. The path's largest rise is from the adsorbed complex to the products apart.", "values": [{"quantity": "barrier", "definition": "The energy of saddle 2 less that of the adsorbed complex. It's the path's largest rise from a minimum to a later saddle. The path itself starts 0.13 eV above the latter, and no barrier between those two was calculated. In CCSD(T) on a cluster, RPBE and ωB97M-V on a cluster, another of the path's saddles or minima gives a larger value, which is the one given.", "eV": {"r²SCAN+rVV10": 0.72, "CCSD(T) on a cluster": 0.76, "HSE06-D3(BJ)": 0.65, "rev-vdW-DF2": 0.7, "RPBE": 0.69, "ωB97M-V on a cluster": 0.74}, "agreement": "The slab's 3 methods with dispersion span 0.07 eV, or 10% of r²SCAN+rVV10's value.", "zero_point_term_to_add_eV": {"r²SCAN+rVV10": -0.04}}, {"quantity": "saddle's energy from the gas", "definition": "The energy of saddle 2 less that of the reactants apart. It's negative where the saddle lies below the gas's level. In CCSD(T) on a cluster, RPBE and ωB97M-V on a cluster, another of the path's saddles or minima gives a larger value, which is the one given.", "eV": {"r²SCAN+rVV10": -0.05, "CCSD(T) on a cluster": 0.06, "HSE06-D3(BJ)": -0.06, "rev-vdW-DF2": 0.01, "RPBE": 0.71, "ωB97M-V on a cluster": 0.08}, "agreement": "The slab's 3 methods with dispersion lie on both sides of zero, and span 0.07 eV. RPBE, without dispersion, has the opposite sign to r²SCAN+rVV10. CCSD(T) on a cluster has the opposite sign to r²SCAN+rVV10. ωB97M-V on a cluster has the opposite sign to r²SCAN+rVV10.", "zero_point_term_to_add_eV": {"r²SCAN+rVV10": 0.06}}, {"quantity": "reverse barrier", "definition": "The energy of saddle 2 less that of the path's end. It's the largest such rise on the way back from the path's end. In CCSD(T) on a cluster, RPBE and ωB97M-V on a cluster, another of the path's saddles or minima gives a larger value, which is the one given.", "eV": {"r²SCAN+rVV10": 0.38, "CCSD(T) on a cluster": 0.54, "HSE06-D3(BJ)": 0.43, "rev-vdW-DF2": 0.37, "RPBE": 0.66, "ωB97M-V on a cluster": 0.48}, "agreement": "The slab's 3 methods with dispersion span 0.06 eV, or 16% of r²SCAN+rVV10's value.", "zero_point_term_to_add_eV": {"r²SCAN+rVV10": -0.01}}, {"quantity": "largest rise", "definition": "Each method's own largest rise from one state to a later one, between the reactants and the products, among the states that it calculated. In r²SCAN+rVV10 it's from the adsorbed complex to the products apart.", "eV": {"r²SCAN+rVV10": 0.85, "CCSD(T) on a cluster": 0.76, "HSE06-D3(BJ)": 0.73, "rev-vdW-DF2": 0.8, "RPBE": 0.71, "ωB97M-V on a cluster": 0.74}, "agreement": "The slab's 3 methods with dispersion span 0.12 eV, or 14% of r²SCAN+rVV10's value.", "zero_point_term_to_add_eV": {"r²SCAN+rVV10": -0.09}}, {"quantity": "adsorption energy", "definition": "The energy of the adsorbed complex less that of the reactants apart. It's negative where the gas binds, before it reacts. Only places near the reacting sites were searched.", "eV": {"r²SCAN+rVV10": -0.77, "CCSD(T) on a cluster": -0.7, "HSE06-D3(BJ)": -0.71, "rev-vdW-DF2": -0.7, "RPBE": 0.02, "ωB97M-V on a cluster": -0.66}, "agreement": "The slab's 3 methods with dispersion agree on the sign, and span 0.07 eV, or 9% of r²SCAN+rVV10's value.", "zero_point_term_to_add_eV": {"r²SCAN+rVV10": 0.1}}, {"quantity": "reaction energy", "definition": "The energy of the products apart less that of the reactants apart. It's negative where the step releases energy. The surface after was relaxed from this path's end, and may not be in its lowest form.", "eV": {"r²SCAN+rVV10": 0.08, "CCSD(T) on a cluster": -0.02, "HSE06-D3(BJ)": 0.02, "rev-vdW-DF2": 0.1, "RPBE": 0.16, "ωB97M-V on a cluster": 0.06}, "agreement": "The slab's 3 methods with dispersion agree on the sign, and span 0.08 eV. RPBE, without dispersion, has the same sign as r²SCAN+rVV10.", "zero_point_term_to_add_eV": {"r²SCAN+rVV10": 0.01}}, {"quantity": "reaction energy to the lowest product found", "definition": "The same equation's energy, to the lowest product of a separate search over sites and conformers, which a learned potential proposed and DFT relaxed. No path to that product was calculated. This case's series take this value. Its route or site, before it relaxed: at the grafted Mo, with the molecule's proton passed on by an OH bonded to one Si. In it O100 is bonded to H118 and Si76; Mo112 is bonded to O98, Cl115, S117, Cl114 and Cl113; S117 is bonded to H119 and Mo112; H118 is bonded to O100.", "eV": {"r²SCAN+rVV10": -0.11, "HSE06-D3(BJ)": -0.15, "rev-vdW-DF2": -0.12, "RPBE": -0.08}, "agreement": "The slab's 3 methods with dispersion agree on the sign, and span 0.04 eV, or 36% of r²SCAN+rVV10's value. RPBE, without dispersion, has the same sign as r²SCAN+rVV10."}, {"quantity": "reaction energy before anything leaves", "definition": "The energy of the path's end less that of the reactants apart.", "eV": {"r²SCAN+rVV10": -0.43, "CCSD(T) on a cluster": -0.48, "HSE06-D3(BJ)": -0.49, "rev-vdW-DF2": -0.37, "RPBE": 0.05, "ωB97M-V on a cluster": -0.4}, "agreement": "The slab's 3 methods with dispersion agree on the sign, and span 0.12 eV, or 28% of r²SCAN+rVV10's value. RPBE, without dispersion, has the opposite sign to r²SCAN+rVV10.", "zero_point_term_to_add_eV": {"r²SCAN+rVV10": 0.07}}, {"quantity": "desorption energy of what leaves", "definition": "The energy of the products apart less that of the path's end. It includes the surface's relaxation afterwards, and no barrier to it was searched for.", "eV": {"r²SCAN+rVV10": 0.51, "CCSD(T) on a cluster": 0.46, "HSE06-D3(BJ)": 0.51, "rev-vdW-DF2": 0.47, "RPBE": 0.11, "ωB97M-V on a cluster": 0.46}, "agreement": "The slab's 3 methods with dispersion agree on the sign, and span 0.04 eV, or 8% of r²SCAN+rVV10's value. RPBE, without dispersion, has the same sign as r²SCAN+rVV10.", "zero_point_term_to_add_eV": {"r²SCAN+rVV10": -0.07}}], "rate_constants": {"about": "log₁₀ of rates in s⁻¹ over one saddle at one site, by harmonic transition-state theory. Each takes its method's energies, and r²SCAN+rVV10's quantum vibrations of the atoms that the zero-point terms cover, with those under 50 cm⁻¹ raised to that. The spread is that of the methods with dispersion. It isn't the whole error, since tunnelling, other paths, anharmonic motion and the other atoms' entropy are left out. None is given where a barrier is too low for the theory, or from a molecule that the method binds by under 3kT. They haven't been checked against measurements, and aren't rates of growth or etching.", "tables": [{"of": "From the gas over saddle 2. It's for a free site and an ideal gas at 1 Torr, and holds while adsorbed molecules mostly desorb again. None is given where they would mostly fill the site. In CCSD(T) on a cluster and RPBE another saddle or minimum gives a larger rise, so there the step is probably slower. The products lie above this saddle, so the whole step can be far slower.", "rates": [{"celsius": 100, "log10_per_second": {"r²SCAN+rVV10": 1.5, "CCSD(T) on a cluster": 0.6, "HSE06-D3(BJ)": 1.6, "rev-vdW-DF2": 0.7, "RPBE": -7.1, "ωB97M-V on a cluster": 0.0}, "spread_in_decades": 1.6}, {"celsius": 200, "log10_per_second": {"r²SCAN+rVV10": 1.5, "CCSD(T) on a cluster": 0.7, "HSE06-D3(BJ)": 1.6, "rev-vdW-DF2": 0.9, "RPBE": -5.3, "ωB97M-V on a cluster": 0.3}, "spread_in_decades": 1.3}, {"celsius": 300, "log10_per_second": {"r²SCAN+rVV10": 1.5, "CCSD(T) on a cluster": 0.9, "HSE06-D3(BJ)": 1.6, "rev-vdW-DF2": 1.0, "RPBE": -4.1, "ωB97M-V on a cluster": 0.5}, "spread_in_decades": 1.1}, {"celsius": 400, "log10_per_second": {"r²SCAN+rVV10": 1.6, "CCSD(T) on a cluster": 1.0, "HSE06-D3(BJ)": 1.6, "rev-vdW-DF2": 1.1, "RPBE": -3.2, "ωB97M-V on a cluster": 0.7}, "spread_in_decades": 0.9}]}, {"of": "From the adsorbed complex over saddle 2. The molecule can desorb instead, so this doesn't rank gases by how readily they react. In CCSD(T) on a cluster and RPBE another saddle or minimum gives a larger rise, so there the step is probably slower. The products lie above this saddle, so the whole step can be far slower.", "rates": [{"celsius": 100, "log10_per_second": {"r²SCAN+rVV10": 3.4, "CCSD(T) on a cluster": 3.4, "HSE06-D3(BJ)": 4.3, "rev-vdW-DF2": 3.6, "RPBE": null, "ωB97M-V on a cluster": 3.4}, "spread_in_decades": 0.9}, {"celsius": 200, "log10_per_second": {"r²SCAN+rVV10": 5.4, "CCSD(T) on a cluster": 5.4, "HSE06-D3(BJ)": 6.1, "rev-vdW-DF2": 5.6, "RPBE": null, "ωB97M-V on a cluster": 5.4}, "spread_in_decades": 0.7}, {"celsius": 300, "log10_per_second": {"r²SCAN+rVV10": 6.6, "CCSD(T) on a cluster": 6.7, "HSE06-D3(BJ)": 7.2, "rev-vdW-DF2": 6.8, "RPBE": null, "ωB97M-V on a cluster": 6.6}, "spread_in_decades": 0.6}, {"celsius": 400, "log10_per_second": {"r²SCAN+rVV10": 7.5, "CCSD(T) on a cluster": 7.6, "HSE06-D3(BJ)": 8.0, "rev-vdW-DF2": 7.7, "RPBE": null, "ωB97M-V on a cluster": 7.5}, "spread_in_decades": 0.5}]}, {"of": "Backwards from the path's end over saddle 2. The molecule can desorb instead, so this doesn't rank gases by how readily they react. In CCSD(T) on a cluster and RPBE another saddle or minimum gives a larger rise, so there the step is probably slower.", "rates": [{"celsius": 100, "log10_per_second": {"r²SCAN+rVV10": 7.1, "CCSD(T) on a cluster": 5.5, "HSE06-D3(BJ)": 6.3, "rev-vdW-DF2": 7.1, "RPBE": null, "ωB97M-V on a cluster": 5.9}, "spread_in_decades": 1.6}, {"celsius": 200, "log10_per_second": {"r²SCAN+rVV10": 8.1, "CCSD(T) on a cluster": 6.8, "HSE06-D3(BJ)": 7.5, "rev-vdW-DF2": 8.1, "RPBE": null, "ωB97M-V on a cluster": 7.2}, "spread_in_decades": 1.3}, {"celsius": 300, "log10_per_second": {"r²SCAN+rVV10": 8.8, "CCSD(T) on a cluster": 7.7, "HSE06-D3(BJ)": 8.3, "rev-vdW-DF2": 8.8, "RPBE": null, "ωB97M-V on a cluster": 8.0}, "spread_in_decades": 1.1}, {"celsius": 400, "log10_per_second": {"r²SCAN+rVV10": 9.3, "CCSD(T) on a cluster": 8.4, "HSE06-D3(BJ)": 8.8, "rev-vdW-DF2": 9.3, "RPBE": null, "ωB97M-V on a cluster": 8.6}, "spread_in_decades": 0.9}]}]}, "notes": ["Where two minima follow each other on the path, the saddle between them wasn't located. They can differ in conformation or in bonding."], "states": {"about": "All of these are r²SCAN+rVV10's, unless a key names another method. An atom's number is its place in the cell, and a bonded neighbour is any atom within about 1.3 times the sum of the covalent radii, which at a saddle can be a mere contact. Energies count from the surface before the step, with any arriving gas far away. An imaginary wavenumber is from DFT's curvature along a direction that the optimiser's model gave, so its size is a lower limit. Stiff vibrations are the harmonic ones above 1300 cm⁻¹, of the atoms around the reacting bonds alone. Atoms' moments are Hirshfeld's. A slab's gap and edges are those of the whole thin slab at its k-points, surface states and underside included, so they aren't the material's own. Where a molecule has no bound empty level, its LUMO is a state of its box. The dipole is the whole cell's, and is positive where its positive end is on top.", "in_order": [{"state": "the surface before the step", "is": "a minimum", "lengths_Å": {"H109–Cl113": 2.28, "O106–H109": 0.97, "Mo112–Cl113": 2.39}, "stiff_vibrations_per_cm": [3667], "bonded_neighbours_Å": {"O106": "H109 0.97, Si82 1.62", "H109": "O106 0.97", "Mo112": "O98 1.79, Cl115 2.25, Cl116 2.25, Cl114 2.29, Cl113 2.39", "Cl113": "Mo112 2.39"}, "bader_charges_e": {"O106": -1.47, "H109": 0.62, "Mo112": 2.23, "Cl113": -0.56}, "moments_muB": {"cell": 1.0, "Mo112": 0.78}, "gap_eV": {"r²SCAN+rVV10": 0.9, "HSE06-D3(BJ)": 2.12}, "band_edges_from_the_vacuum_eV": {"r²SCAN+rVV10": {"highest_filled": -6.77, "lowest_empty": -5.87}, "HSE06-D3(BJ)": {"highest_filled": -7.68, "lowest_empty": -5.55}}, "dipole_e_Å": -0.21}, {"state": "the arriving gas", "is": "a molecule of H₂S", "lengths_Å": {"S117–H118": 1.34}, "stiff_vibrations_per_cm": [2703, 2716], "bonded_neighbours_Å": {"S117": "H119 1.34, H118 1.34", "H118": "S117 1.34"}, "bader_charges_e": {"S117": 0.05, "H118": -0.03}, "homo_lumo_gap_eV": {"r²SCAN+rVV10": 6.17, "HSE06-D3(BJ)": 6.44}}, {"state": "the adsorbed complex", "is": "a minimum off the path, the lowest that was found with the gas whole, which may lie at another site", "energy_eV": -0.77, "lengths_Å": {"S117–H118": 1.36, "S117–Mo112": 2.63, "H118–O105": 2.08}, "stiff_vibrations_per_cm": [2545, 2678, 3652], "bonded_neighbours_Å": {"O105": "H102 0.97, Si81 1.62", "Mo112": "O98 1.84, Cl116 2.28, Cl115 2.28, Cl114 2.32, Cl113 2.42, S117 2.63", "S117": "H119 1.35, H118 1.36, Mo112 2.63", "H118": "S117 1.36"}, "bader_charges_e": {"O105": -1.45, "Mo112": 2.23, "S117": 0.02, "H118": 0.13, "sum over the atoms from the gas": 0.2}, "moments_muB": {"cell": 1.0, "Mo112": 0.78}, "gap_eV": {"r²SCAN+rVV10": 0.94, "HSE06-D3(BJ)": 2.14}, "dipole_e_Å": -0.28}, {"state": "the path's start", "is": "a minimum", "energy_eV": -0.64, "lengths_Å": {"Mo112–S117": 2.64, "H118–O106": 1.98, "H109–Cl113": 2.37, "S117–H118": 1.36, "O106–H109": 0.97, "Mo112–Cl113": 2.42}}, {"state": "saddle 1", "is": "a saddle", "energy_eV": -0.15, "lengths_Å": {"Mo112–S117": 2.41, "H118–O106": 0.99, "H109–Cl113": 1.75, "S117–H118": 2.48, "O106–H109": 1.08, "Mo112–Cl113": 2.56}, "angles_deg": {"H118–S117–Mo112": 100, "Cl113–Mo112–S117": 85, "S117–H118–O106": 137, "H109–O106–H118": 104, "O106–H109–Cl113": 168, "Mo112–Cl113–H109": 102}, "imaginary_wavenumber_per_cm": 28, "stiff_vibrations_per_cm": [1551, 1962, 2637, 3403], "bonded_neighbours_Å": {"O106": "H118 0.99, H109 1.08, Si82 1.72", "H109": "O106 1.08", "Mo112": "O98 1.88, Cl116 2.27, Cl114 2.28, Cl115 2.38, Cl113 2.56, S117 2.41", "Cl113": "Mo112 2.56", "S117": "H119 1.35, Mo112 2.41", "H118": "O106 0.99"}, "bader_charges_e": {"O106": -1.38, "H109": 0.62, "Mo112": 2.2, "Cl113": -0.6, "S117": -0.41, "H118": 0.65}, "moments_muB": {"cell": 1.0, "Mo112": 0.81}, "gap_eV": {"r²SCAN+rVV10": 1.05, "HSE06-D3(BJ)": 2.21}, "dipole_e_Å": -0.56}, {"state": "intermediate 1", "is": "a minimum", "energy_eV": -0.33, "lengths_Å": {"Mo112–S117": 2.36, "H118–O106": 1.01, "H109–Cl113": 1.79, "S117–H118": 3.44, "O106–H109": 1.05, "Mo112–Cl113": 2.47}}, {"state": "saddle 2", "is": "a saddle", "energy_eV": -0.05, "lengths_Å": {"Mo112–S117": 2.37, "H118–O106": 0.97, "H109–Cl113": 1.35, "S117–H118": 3.66, "O106–H109": 1.58, "Mo112–Cl113": 3.39}, "angles_deg": {"H118–S117–Mo112": 97, "Cl113–Mo112–S117": 90, "S117–H118–O106": 125, "H109–O106–H118": 111, "O106–H109–Cl113": 173, "Mo112–Cl113–H109": 99}, "imaginary_wavenumber_per_cm": 43, "stiff_vibrations_per_cm": [2105, 2618, 3686], "bonded_neighbours_Å": {"O106": "H118 0.97, Si82 1.65", "H109": "Cl113 1.35", "Mo112": "O98 1.83, Cl116 2.24, Cl114 2.27, Cl115 2.36, S117 2.37", "Cl113": "H109 1.35", "S117": "H119 1.35, Mo112 2.37", "H118": "O106 0.97"}, "bader_charges_e": {"O106": -1.42, "H109": 0.45, "Mo112": 2.15, "Cl113": -0.46, "S117": -0.36, "H118": 0.63}, "moments_muB": {"cell": 1.0, "Mo112": 0.82}, "gap_eV": {"r²SCAN+rVV10": 1.3, "HSE06-D3(BJ)": 2.38}, "dipole_e_Å": -0.28}, {"state": "intermediate 2", "is": "a minimum", "energy_eV": -0.39, "lengths_Å": {"Mo112–S117": 2.3, "H118–O106": 0.96, "H109–Cl113": 1.31, "S117–H118": 4.22, "O106–H109": 1.79, "Mo112–Cl113": 5.16}}, {"state": "the path's end", "is": "a minimum", "energy_eV": -0.43, "lengths_Å": {"Mo112–S117": 2.3, "H118–O106": 0.97, "H109–Cl113": 1.31, "S117–H118": 4.2, "O106–H109": 1.79, "Mo112–Cl113": 5.13}, "stiff_vibrations_per_cm": [2513, 2618, 3736], "bonded_neighbours_Å": {"O106": "H118 0.97, Si82 1.63", "H109": "Cl113 1.31", "Mo112": "O98 1.82, Cl115 2.27, Cl116 2.29, Cl114 2.34, S117 2.30", "Cl113": "H109 1.31", "S117": "H119 1.35, Mo112 2.30", "H118": "O106 0.97"}, "bader_charges_e": {"O106": -1.45, "H109": 0.4, "Mo112": 2.12, "Cl113": -0.41, "S117": -0.3, "H118": 0.63}, "moments_muB": {"cell": 1.0, "Mo112": 0.79}, "gap_eV": {"r²SCAN+rVV10": 1.09, "HSE06-D3(BJ)": 2.3}, "dipole_e_Å": -0.34}, {"state": "the surface after the step", "is": "a minimum", "lengths_Å": {"Mo112–S117": 2.31, "H118–O106": 0.96, "S117–H118": 4.01}, "stiff_vibrations_per_cm": [2625, 3835], "bonded_neighbours_Å": {"O106": "H118 0.96, Si82 1.61", "Mo112": "O98 1.81, Cl115 2.27, Cl116 2.29, Cl114 2.32, S117 2.31", "S117": "H119 1.35, Mo112 2.31", "H118": "O106 0.96"}, "bader_charges_e": {"O106": -1.45, "Mo112": 2.12, "S117": -0.31, "H118": 0.62}, "moments_muB": {"cell": 1.0, "Mo112": 0.79}, "gap_eV": {"r²SCAN+rVV10": 1.14, "HSE06-D3(BJ)": 2.34}, "band_edges_from_the_vacuum_eV": {"r²SCAN+rVV10": {"highest_filled": -6.54, "lowest_empty": -5.41}, "HSE06-D3(BJ)": {"highest_filled": -7.41, "lowest_empty": -5.07}}, "dipole_e_Å": -0.23}, {"state": "the leaving gas", "is": "a molecule of HCl", "lengths_Å": {"H109–Cl113": 1.28}, "stiff_vibrations_per_cm": [2970], "bonded_neighbours_Å": {"H109": "Cl113 1.28", "Cl113": "H109 1.28"}, "bader_charges_e": {"H109": 0.29, "Cl113": -0.29}, "homo_lumo_gap_eV": {"r²SCAN+rVV10": 7.77, "HSE06-D3(BJ)": 8.29}}]}, "structures": {"about": "Positions in Å of the reacting groups and the atoms that hold them, with the vacuum along +z. The slab is periodic in its plane, so two bonded atoms may be printed a cell apart. The minima and saddles are r²SCAN+rVV10's.", "the path's start": "Si82 3.45 2.77 12.80; O98 3.36 -1.58 13.89; O106 3.21 2.12 14.27; H109 3.95 1.68 14.72; Mo112 3.28 -1.96 15.70; Cl113 4.79 -0.10 16.04; Cl114 2.86 -1.93 17.95; Cl115 4.96 -3.49 15.77; Cl116 1.67 -3.57 15.33; S117 1.32 -0.20 15.71; H118 1.93 0.81 15.02; H119 0.70 -0.65 14.60", "saddle 1": "Si82 3.43 2.78 12.68; O98 3.32 -1.49 13.83; O106 3.15 2.10 14.24; H109 3.84 1.45 14.77; Mo112 3.10 -1.73 15.68; Cl113 4.66 0.30 15.81; Cl114 3.31 -1.78 17.95; Cl115 4.90 -3.27 15.59; Cl116 1.56 -3.38 15.46; S117 1.33 -0.09 15.83; H118 2.26 1.71 14.41; H119 0.33 -0.88 15.38", "saddle 2": "Si82 3.44 2.87 12.75; O98 3.22 -1.70 13.93; O106 3.13 2.21 14.22; H109 4.02 1.23 15.09; Mo112 2.70 -2.35 15.57; Cl113 4.66 0.40 15.93; Cl114 3.14 -1.93 17.75; Cl115 4.54 -3.83 15.58; Cl116 1.34 -4.11 15.26; S117 0.77 -1.00 15.82; H118 2.19 2.05 14.37; H119 -0.07 -1.71 15.04", "the path's end": "Si82 3.49 2.80 12.80; O98 3.14 -1.65 13.93; O106 3.45 2.24 14.33; H109 4.99 1.82 15.14; Mo112 2.40 -1.95 15.57; Cl113 6.14 1.56 15.72; Cl114 2.61 0.20 16.45; Cl115 3.66 -2.67 17.31; Cl116 1.78 -4.12 15.18; S117 0.16 -1.44 15.80; H118 2.74 1.66 14.65; H119 -0.41 -2.60 15.39"}, "run_times": ["search for the lowest product with the learned potential PET-MAD and D3(BJ), 2 runs (118 to 119 atoms): 481 to 513 s each on 16 vCPUs (AMD EPYC).", "first guesses at the step's saddles with the learned potential PET-MAD and D3(BJ), 2 runs (118 to 119 atoms): 284 to 398 s each on 16 vCPUs (AMD EPYC, Intel Xeon).", "relaxations with a learned potential, and not DFT, 3 runs (116 to 119 atoms): 29 to 39 s each on one shared H100.", "checks of the proposed structures with the learned potential PET-MAD and D3(BJ), 3 runs (118 to 119 atoms): 42 to 269 s each on 8 vCPUs (AMD EPYC, Intel Xeon).", "r²SCAN+rVV10 relaxation in our DFT code, with the learned potential PET-MAD choosing the steps, 17 runs (112 to 119 atoms): 25 to 464 s each on 16 vCPUs (AMD EPYC, Intel Xeon).", "r²SCAN+rVV10 single point in our DFT code, with a search for lower electronic states, 23 runs (112 to 119 atoms): 40 to 360 s each on 16 vCPUs (AMD EPYC, AMD EPYC 9755, Intel Xeon, Intel Xeon 6975P-C, Intel Xeon Platinum 8488C).", "r²SCAN+rVV10 relaxation of a molecule in our DFT code, with the learned potential PET-MAD choosing the steps, 3 runs (2 to 6 atoms): 14 to 64 s each on 8 vCPUs (AMD EPYC).", "r²SCAN+rVV10 single point of a molecule in our DFT code, with a search for lower electronic states, 3 runs (2 to 6 atoms): 18 to 55 s each on 8 vCPUs (AMD EPYC).", "search for the step's paths with the learned potential PET-MAD and D3(BJ) (119 atoms): 3,071 s on 16 vCPUs (Intel Xeon).", "searches for saddles and their ends with a learned potential, and not DFT, 3 runs (119 atoms): 34 to 324 s each on one shared H100.", "turning groups about their bonds, with no energies: 2 s on 4 vCPUs (Intel Xeon).", "r²SCAN+rVV10 search for saddles and their ends in our DFT code, with the learned potential PET-MAD choosing the steps (119 atoms): 11,386 s on 16 vCPUs (AMD EPYC).", "rev-vdW-DF2 single point in our DFT code, with a search for lower electronic states, 2 runs (116 to 117 atoms): 102 to 112 s each on 16 vCPUs (AMD EPYC, Intel Xeon).", "RPBE single point in our DFT code, with a search for lower electronic states, 2 runs (116 to 117 atoms): 57 to 74 s each on 16 vCPUs (AMD EPYC).", "HSE06-D3(BJ) single point in our DFT code, with a search for lower electronic states (117 atoms): 804 s on 16 vCPUs (Intel Xeon).", "rev-vdW-DF2 single point of a molecule in our DFT code, with a search for lower electronic states, 2 runs (2 to 3 atoms): 12 to 64 s each on 8 vCPUs (AMD EPYC, Intel Xeon).", "RPBE single point of a molecule in our DFT code, with a search for lower electronic states, 2 runs (2 to 3 atoms): 6 to 30 s each on 8 vCPUs (AMD EPYC, Intel Xeon).", "HSE06-D3(BJ) single point of a molecule in our DFT code, with a search for lower electronic states, 2 runs (2 to 3 atoms): 11 to 63 s each on 8 vCPUs (AMD EPYC, Intel Xeon).", "HSE06-D3(BJ) single point in our DFT code, with a search for lower electronic states (116 atoms): 20 s on one H200.", "rev-vdW-DF2 single points on 5 structures in our DFT code, with a search for lower electronic states (119 atoms): 544 s on 16 vCPUs (AMD EPYC).", "RPBE single points on 5 structures in our DFT code, with a search for lower electronic states (119 atoms): 358 s on 16 vCPUs (Intel Xeon).", "HSE06-D3(BJ) single points on 5 structures in our DFT code, with a search for lower electronic states (119 atoms): 4,639 s on 16 vCPUs (AMD EPYC 9755).", "r²SCAN+rVV10 force constants by finite differences in our DFT code, 6 runs (116 to 119 atoms): 834 to 2,818 s each on 16 vCPUs (AMD EPYC, Intel Xeon).", "r²SCAN+rVV10 force constants by finite differences in our DFT code, 2 runs (2 to 3 atoms): 31 to 136 s each on 8 vCPUs (AMD EPYC, Intel Xeon).", "single points of a molecule or a capped cluster in HSE06-D3(BJ), ωB97M-V, r²SCAN+rVV10, in a triple-zeta basis, in our DFT code, 8 runs (2 to 16 atoms): 8 to 229 s each on 8 vCPUs (AMD EPYC, AMD EPYC 9755, Intel Xeon).", "CCSD(T) of a molecule or a capped cluster in a triple-zeta basis, with MP2 in a quadruple-zeta one, in our DFT code, 2 runs (13 to 14 atoms): 1,165 to 1,199 s each on 16 vCPUs (AMD EPYC, AMD EPYC 9755).", "CCSD(T) of a molecule or a capped cluster in a triple-zeta basis, with MP2 in a quadruple-zeta one, in our DFT code, 2 runs (2 to 3 atoms): 7 to 8 s each on 8 vCPUs (AMD EPYC, AMD EPYC 9755).", "CCSD(T) of a molecule or a capped cluster in a triple-zeta basis, with MP2 in a quadruple-zeta one, in our DFT code, 4 runs (16 atoms): 799 to 2,070 s each on 32 vCPUs (AMD EPYC 9755, Intel Xeon)."]}